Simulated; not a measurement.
{"formula": "Y8CoIn3", "space_group": "P6_3mc", "property": "electric field gradients and quadrupole couplings", "method": {"name": "r²SCAN", "program": "dft", "known_error": "In our tests on 74 crystals, none a known magnet or with a U, 83 quadrupole couplings lay typically 10% from the measured ones, but small ones can be far off, and in four salts with nearly degenerate d orbitals Fe's Mössbauer splittings were mostly 1.6 to 3 times too large."}, "notes": ["The gradients are for atoms at rest. Vzz is the tensor's principal value of largest size. A coupling is the size of eQVzz/h, for the isotope's tabulated quadrupole moment Q (Stone, IAEA, INDC(NDS)-0833, 2021). A site's number counts its element's sites in the structure's order.", "Spin–orbit coupling is left out, which can move the gradients at and beside In. In our tests it moved some heavy elements' by next to nothing, and Bi's in Bi₂Se₃ by over half.", "The remaining notes are on the crystal's structure and ground state.", "r²SCAN can give a metal moments that are too large, or that the real one lacks, and can choose the wrong order."], "caution": "Some of these results are doubtful; see the notes after them.", "values": {"sites": {"Y1": {"Vzz_1e21_V_per_m2": -5.35, "asymmetry": 0.0}, "Y2": {"Vzz_1e21_V_per_m2": -1.11, "asymmetry": 0.0}, "Y3": {"Vzz_1e21_V_per_m2": -5.08, "asymmetry": 0.73}, "Y4": {"Vzz_1e21_V_per_m2": -5.33, "asymmetry": 0.59}, "Co": {"Vzz_1e21_V_per_m2": 1.18, "asymmetry": 0.0, "isotope": "59Co", "quadrupole_coupling_size_MHz": 12.0, "highest_NQR_line_MHz": 2.57}, "In": {"Vzz_1e21_V_per_m2": 5.29, "asymmetry": 0.78, "Vzz_axis": "towards a neighbouring Y", "isotope": "115In", "quadrupole_coupling_size_MHz": 98.7, "highest_NQR_line_MHz": 15.6}}}, "structure": {"cell": {"a": 10.382, "c": 7.076}, "sites": [["Y", "2a", 0, 0, 0], ["Y", "2b", "1/3", "2/3", 0.0982], ["Y", "6c", 0.177, 0.823, 0.7787], ["Y", "6c", 0.4647, 0.5353, 0.4868], ["Co", "2b", "1/3", "2/3", 0.7117], ["In", "6c", 0.1636, 0.8364, 0.2383]], "relaxed_in": "r²SCAN", "starting_structure": "a calculated one from the Materials Project"}, "ground_state": {"method": "r²SCAN", "program": "dft", "energy_above_hull_meV_per_atom": 0, "magnetic_order": "antiferromagnetic"}, "notes_on_the_results": {"notes": ["By Löwdin's projections, In's p orbital along the axis of Vzz holds 0.89 electrons, and the two across it 0.96 each on average. These counts move charge from anions to cations, so they compare only between sites with like neighbours, and to about 0.03 electron. In our tests an imbalance of under 0.2 electron followed the gradient poorly.", "At Y1, Y2, Y3, Y4 and Co, a coarser mesh of k-points may change the gradient by up to a quarter, or by 0.04 × 10²¹ V/m² where it is small.", "The gradients are those of the magnetic state, whose order, uneven filling of the orbitals or slight distortion can give a site a gradient or an asymmetry that the structure's symmetry forbids. Where it makes a site's atoms differ, the largest is given. Vzz runs from −1.11 to −1.04 at Y2 and from +1.10 to +1.18 at Co. An NQR line leaves out the hyperfine field of that order, which would split it."]}, "run_times": {"this_property": ["r²SCAN single point with electric field gradients, 2 runs (48 atoms, spin-polarised): 4.3 min (48 k-points) and 6.3 min (100 k-points) on 16 vCPUs (AMD EPYC).", "r²SCAN single point (48 atoms, 100 k-points, spin-polarised): 9.2 min on 16 vCPUs (AMD EPYC).", "Together these used 5.3 vCPU-hours."]}}